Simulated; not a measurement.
{"formula": "FePd3", "space_group": "Pm-3m", "property": "a calculation that gave no result", "of": {"calculation": "a random alloy's supercell", "settings": {"element": "Fe", "by": "V", "share": 0.75}}, "method": {"name": "a random alloy's supercell, for the crystal as relaxed in r²SCAN", "program": "dft"}, "notes": ["The remaining notes are on the crystal's structure and ground state.", "r²SCAN puts the magnetic metals Cr, Fe and Co too low in energy beside many of their compounds, so one that has been made can seem unstable, most of all where that element is among its competing phases.", "r²SCAN can give a metal moments that are too large, or that the real one lacks, and can choose the wrong order."], "structure": {"cell": {"a": 3.861}, "sites": [["Fe", "1a", 0, 0, 0], ["Pd", "3c", 0, 0.5, 0.5]], "relaxed_in": "r²SCAN", "starting_structure": "a calculated one from the Materials Project"}, "ground_state": {"method": "r²SCAN", "program": "dft", "energy_above_hull_meV_per_atom": 2, "magnetic_order": "ferromagnetic"}, "notes_on_the_results": {"notes": ["It was stopped before it finished."]}, "run_times": {"this_calculation": ["The learned potential PET-OMat, first guess at the structure, which DFT may not use (4 atoms): 7 s on 4 vCPUs (AMD EPYC).", "r²SCAN single point, 8 runs: from 4 s (4 atoms, 686 k-points, light settings) to 49 s (8 atoms, 9×9×9 k-mesh, spin-polarised) on 4 vCPUs (AMD EPYC), summing to 2.9 min.", "r²SCAN relaxation (4 atoms, 686 k-points, spin-polarised, 4 steps): 14 s on 4 vCPUs (AMD EPYC).", "r²SCAN relaxation (4 atoms, 3,456 k-points, spin-polarised, 4 steps): 19 s on 16 vCPUs (AMD EPYC).", "r²SCAN single point with band energies (8 atoms, 9×9×9 k-mesh, bands at 72 k-points, spin-polarised): 27 s on 4 vCPUs (AMD EPYC).", "The learned potential PET-OMat, relaxations of the shaken end members, with the choice of their supercell, 2 runs (64 atoms): 28 to 29 s each on 4 vCPUs (AMD EPYC).", "icet and the learned potential PET-OMat, search for a special quasirandom structure, and its relaxation to start DFT from, 2 runs (64 atoms): 24 to 25 s each on 4 vCPUs (AMD EPYC).", "r²SCAN relaxation, with its SCF unconverged, 4 runs (64 atoms, 60 k-points, spin-polarised): 3.2 to 8.9 h each on 16 vCPUs (AMD EPYC), summing to 22 h.", "r²SCAN relaxation, out of memory, 2 runs (64 atoms, 60 k-points, spin-polarised): 8 s each on 32 vCPUs (AMD EPYC).", "Together these used 345 vCPU-hours."]}}